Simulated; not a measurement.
{"formula": "K2ZnSi2O6", "space_group": "C222_1", "property": "phonon spectrum", "method": {"name": "harmonic phonons by finite displacements in r²SCAN", "program": "The DFT code for the forces and phonopy 4.13 for the interpolation, with our own scripts for the force constants and sums", "known_error": "In our tests of r²SCAN on insulators without moments, the highest optical frequency at Γ, without any longitudinal shift, was typically 1.3% from the measured one (91 crystals) and the entropy at 298 K 1.2% (62), with nine in ten within about 6 and 4%, but one soft polar mode was 30% too low."}, "notes": ["The force constants are from frozen waves at 6 distinct wavevectors, on a superlattice that is at least 11 Å across.", "The LO–TO splitting is from Born charges and ε∞ found by perturbation theory with r²SCAN.", "The optical frequencies at Γ are without the shift of the longitudinal modes.", "The sums over the modes are given whether or not the crystal survives to each temperature, and leave out anharmonicity and thermal expansion.", "An instability between the calculated wavevectors could be missed, as could a weak one to a uniform strain.", "The Debye temperature is that of a Debye spectrum with the same mean frequency, and can lie far from the usual one, which rests on the sound waves.", "The dispersion's lines are in the reciprocal axes of the conventional cell, and run from Γ up to the wave that doubles the primitive cell. A point with * is interpolated, which is least sure for the lowest branches, and can make a real mode imaginary. At ζ = 0 the longitudinal modes have their shift for that direction.", "Wavevectors q are in the reciprocal axes of the conventional cell. After ≡ comes the shortest equivalent one.", "The remaining notes are on the crystal's structure and ground state.", "The gap in r²SCAN is typically 20 to 30% too narrow, by our tests."], "structure": {"cell": {"a": 6.297, "b": 9.543, "c": 10.438}, "sites": [["K", "8c", 0.1089, 0.1736, 0.4248], ["Zn", "4b", 0, 0.8057, 0.25], ["Si", "8c", 0.1528, 0.4835, 0.637], ["O", "4a", 0.4844, 0, 0], ["O", "4b", 0, 0.451, 0.25], ["O", "8c", 0.1385, 0.0794, 0.8765], ["O", "8c", 0.2006, 0.3208, 0.6644]], "relaxed_in": "r²SCAN", "starting_structure": "a measured one from the Crystallography Open Database"}, "values": {"has_imaginary_modes": false, "highest_frequency_cm-1": 1081, "optical_frequencies_at_gamma_cm-1": [40, 67, 75, 96, 96, 96, 99, 118, 118, 119, 128, 128, 130, 134, 142, 143, 148, 156, 163, 174, 180, 205, 207, 210, 227, 228, 258, 259, 297, 322, 329, 362, 374, 377, 378, 399, 407, 441, 451, 465, 488, 488, 499, 512, 533, 548, 581, 682, 700, 720, 755, 850, 900, 930, 931, 958, 977, 984, 985, 990, 994, 1005, 1041], "highest_longitudinal_frequency_at_gamma_cm-1": 1079, "frequencies_at_zone_boundary_cm-1": {"q = (0, 0, 1/2)": [44, 44, 49, 49, 82, 82, 93, 93, 101, 101, 107, 107, 125, 125, 130, 130, 147, 147, 154, 154, 162, 162, 182, 182, 191, 191, 214, 214, 258, 258, 271, 271, 318, 318, 368, 368, 385, 385, 401, 401, 464, 464, 479, 479, 502, 502, 529, 529, 567, 567, 697, 697, 732, 732, 909, 909, 933, 933, 970, 970, 987, 987, 991, 991, 1036, 1036], "q = (1, 0, 0) ≡ (0, 1, 0)": [46, 62, 74, 76, 90, 94, 107, 108, 110, 114, 115, 119, 122, 128, 138, 142, 147, 149, 153, 162, 165, 178, 182, 186, 196, 219, 229, 231, 232, 243, 270, 305, 310, 330, 364, 370, 373, 381, 393, 423, 433, 455, 469, 489, 493, 506, 524, 524, 544, 560, 684, 706, 721, 756, 850, 880, 894, 931, 954, 979, 990, 991, 1008, 1028, 1058, 1081], "q = (1/2, 1/2, 1/2)": [59, 59, 76, 76, 81, 81, 98, 98, 107, 107, 111, 111, 119, 119, 128, 128, 145, 145, 158, 158, 163, 163, 180, 180, 217, 217, 229, 229, 251, 251, 265, 265, 320, 320, 366, 366, 378, 378, 402, 402, 451, 451, 478, 478, 499, 499, 521, 521, 557, 557, 703, 703, 734, 734, 870, 870, 916, 916, 976, 976, 987, 987, 1020, 1020, 1046, 1046], "q = (1/2, 1/2, 0)": [60, 61, 70, 75, 80, 88, 90, 94, 98, 106, 111, 115, 118, 120, 124, 137, 141, 146, 150, 154, 165, 166, 168, 184, 201, 219, 230, 237, 246, 248, 256, 300, 317, 331, 367, 371, 378, 378, 397, 407, 425, 462, 478, 487, 491, 492, 528, 531, 548, 560, 679, 706, 731, 755, 851, 883, 902, 936, 964, 984, 986, 986, 1011, 1025, 1039, 1058], "q = (1, 0, 1/2) ≡ (0, 1, 1/2)": [60, 60, 91, 91, 98, 98, 106, 106, 111, 111, 122, 122, 125, 125, 144, 144, 145, 145, 162, 162, 166, 166, 175, 175, 213, 213, 229, 229, 236, 236, 276, 276, 326, 326, 360, 360, 374, 374, 409, 409, 458, 458, 482, 482, 494, 494, 517, 517, 555, 555, 702, 702, 731, 731, 868, 868, 910, 910, 970, 970, 992, 992, 1017, 1017, 1070, 1070]}, "dispersion_cm-1": {"(ζ, 0, 0)": {"ζ = 0": [0, 0, 0, 40, 67, 75, 96, 96, 96, 107, 118, 118, 119, 128, 129, 130, 135, 142, 143, 148, 156, 174, 180, 183, 207, 210, 218, 227, 228, 258, 269, 297, 323, 329, 368, 374, 377, 378, 400, 407, 441, 451, 486, 487, 487, 499, 512, 533, 548, 584, 682, 700, 733, 755, 850, 900, 931, 956, 958, 977, 984, 990, 994, 1005, 1009, 1073], "ζ = 1/2*": [59, 67, 73, 77, 80, 83, 88, 99, 107, 110, 111, 113, 121, 122, 126, 130, 138, 142, 149, 153, 167, 169, 175, 178, 200, 209, 224, 242, 245, 248, 260, 300, 317, 331, 368, 374, 376, 379, 396, 408, 424, 463, 477, 484, 489, 496, 524, 533, 547, 561, 681, 707, 732, 755, 851, 882, 907, 946, 952, 975, 993, 998, 1009, 1022, 1036, 1054], "ζ = 1": [46, 62, 74, 76, 90, 94, 107, 108, 110, 114, 115, 119, 122, 128, 138, 142, 147, 149, 153, 162, 165, 178, 182, 186, 196, 219, 229, 231, 232, 243, 270, 305, 310, 330, 364, 370, 373, 381, 393, 423, 433, 455, 469, 489, 493, 506, 524, 524, 544, 560, 684, 706, 721, 756, 850, 880, 894, 931, 954, 979, 990, 991, 1008, 1028, 1058, 1081]}, "(0, ζ, 0)": {"ζ = 0": [0, 0, 0, 40, 67, 75, 95, 96, 99, 110, 118, 118, 119, 128, 128, 133, 135, 142, 143, 148, 157, 163, 174, 194, 205, 207, 210, 228, 251, 258, 259, 297, 322, 342, 362, 377, 378, 386, 399, 407, 441, 451, 465, 487, 487, 500, 512, 534, 548, 581, 691, 700, 720, 755, 850, 900, 930, 932, 964, 977, 984, 985, 994, 1005, 1041, 1079], "ζ = 1/2*": [44, 56, 60, 75, 83, 92, 96, 100, 105, 107, 112, 120, 124, 126, 127, 133, 141, 144, 146, 153, 161, 168, 176, 198, 203, 211, 213, 227, 246, 249, 265, 300, 316, 336, 368, 372, 373, 383, 396, 415, 438, 453, 467, 488, 490, 504, 518, 529, 546, 570, 684, 704, 720, 756, 850, 897, 897, 931, 957, 984, 986, 990, 1006, 1032, 1034, 1081], "ζ = 1": [46, 62, 74, 76, 90, 94, 107, 108, 110, 114, 115, 119, 122, 128, 138, 142, 147, 149, 153, 162, 165, 178, 182, 186, 196, 219, 229, 231, 232, 243, 270, 305, 310, 330, 364, 370, 373, 381, 393, 423, 433, 455, 469, 489, 493, 506, 524, 524, 544, 560, 684, 706, 721, 756, 850, 880, 894, 931, 954, 979, 990, 991, 1008, 1028, 1058, 1081]}, "(0, 0, ζ)": {"ζ = 0": [0, 0, 0, 45, 67, 75, 95, 96, 96, 99, 118, 119, 128, 128, 130, 134, 135, 142, 147, 151, 156, 163, 174, 180, 205, 207, 211, 227, 233, 258, 259, 306, 322, 329, 362, 374, 378, 378, 399, 407, 441, 465, 483, 487, 499, 506, 533, 534, 548, 581, 682, 700, 720, 755, 890, 930, 931, 932, 958, 977, 985, 989, 990, 994, 1029, 1041], "ζ = 1/4*": [25, 28, 42, 55, 71, 75, 90, 98, 98, 103, 113, 114, 125, 128, 129, 130, 143, 143, 148, 156, 158, 162, 175, 181, 194, 208, 216, 219, 239, 260, 261, 300, 309, 329, 362, 374, 381, 384, 398, 405, 449, 469, 477, 486, 500, 505, 530, 531, 556, 577, 688, 700, 722, 747, 896, 922, 933, 933, 962, 975, 985, 988, 990, 993, 1031, 1040], "ζ = 1/2": [44, 44, 49, 49, 82, 82, 93, 93, 101, 101, 107, 107, 125, 125, 130, 130, 147, 147, 154, 154, 162, 162, 182, 182, 191, 191, 214, 214, 258, 258, 271, 271, 318, 318, 368, 368, 385, 385, 401, 401, 464, 464, 479, 479, 502, 502, 529, 529, 567, 567, 697, 697, 732, 732, 909, 909, 933, 933, 970, 970, 987, 987, 991, 991, 1036, 1036]}}, "density_of_states": {"bin_width_cm-1": 100, "percent_of_modes": [11, 26, 11, 11, 10, 7, 1, 5, 3, 9, 6]}, "mean_frequency_cm-1": 413, "mean_frequency_by_element_cm-1": {"K": 120, "Zn": 195, "Si": 587, "O": 488}, "debye_temperature_of_the_mean_frequency_K": 791, "widest_gap_cm-1": 95, "branch_groups": [{"branches": 34, "range_cm-1": [0, 342], "kinetic_energy_percent": {"O": 40, "K": 35, "Zn": 15}}, {"branches": 4, "range_cm-1": [360, 386], "kinetic_energy_percent": {"O": 75, "Si": 19}}, {"branches": 10, "range_cm-1": [393, 534], "kinetic_energy_percent": {"O": 76, "Si": 19}}, {"branches": 2, "range_cm-1": [543, 584], "kinetic_energy_percent": {"O": 74, "Si": 23}}, {"branches": 2, "range_cm-1": [679, 707], "kinetic_energy_percent": {"O": 64, "Si": 35}}, {"branches": 2, "range_cm-1": [720, 756], "kinetic_energy_percent": {"Si": 55, "O": 44}}, {"branches": 12, "range_cm-1": [850, 1081], "kinetic_energy_percent": {"O": 68, "Si": 32}}], "zero_point_energy_meV_per_atom": 76.7, "vibrational_free_energy_meV_per_atom": {"50 K": 76, "100 K": 74, "200 K": 63, "298 K": 45, "600 K": -44, "1000 K": -216}, "vibrational_entropy_J_per_K_mol_atoms": {"50 K": 1.9, "100 K": 6.4, "200 K": 14.5, "298 K": 20.9, "600 K": 35.1, "1000 K": 46.9}, "isochoric_heat_capacity_J_per_K_mol_atoms": {"50 K": 4.1, "100 K": 8.9, "200 K": 14.5, "298 K": 17.8, "600 K": 22.3, "1000 K": 23.9}, "isochoric_specific_heat_at_298_K_J_per_g_K": 0.661, "mean_on_site_force_constant_N_per_m": {"K": 38, "Zn": 202, "Si": 743, "O": 313}, "rms_displacement_along_one_axis_at_298_K_Å": {"K": 0.138, "Zn": 0.09, "Si": 0.082, "O": 0.109}, "rms_displacement_along_one_axis_at_0_K_Å": {"K": 0.064, "Zn": 0.043, "Si": 0.044, "O": 0.061}, "rms_displacement_by_axis_at_298_K_Å": {"K": {"a": 0.133, "b": 0.146, "c": 0.136}, "Zn": {"a": 0.098, "b": 0.082, "c": 0.088}, "Si": {"a": 0.09, "b": 0.082, "c": 0.073}, "O": {"a": 0.113, "b": 0.108, "c": 0.105}}}, "ground_state": {"method": "r²SCAN", "program": "dft", "energy_above_hull_meV_per_atom": 0, "magnetic_order": "none"}, "notes_on_the_results": {"notes": ["The zone's boundary is listed only where a wave doubles the cell. The softest mode there has 33% of its kinetic energy on K, 30% on O, 23% on Zn and 15% on Si."]}, "run_times": {"this_property": ["r²SCAN single point, 37 runs (22 atoms, 32 k-points): 12 to 24 s each on 4 vCPUs (AMD EPYC), summing to 12 min.", "r²SCAN single point, 120 runs (44 atoms, 16 k-points): 10 to 20 s each on 16 vCPUs (AMD EPYC), summing to 30 min.", "r²SCAN DFPT permittivity and Born charges with their ground state (22 atoms, 32 k-points, further k-points of its own for the field's response): 18 s on 16 vCPUs (AMD EPYC).", "phonopy, phonon spectrum and thermal properties from given force constants (22 atoms): 5 s on 4 vCPUs (AMD EPYC).", "phonopy, phonon density of states from given force constants (22 atoms): 3 s on 4 vCPUs (AMD EPYC).", "phonopy, phonon dispersion from given force constants (22 atoms): 2 s on 4 vCPUs (AMD EPYC).", "Together these used 8.9 vCPU-hours."]}}